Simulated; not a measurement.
{"formula": "TaW", "space_group": "Fd-3m", "property": "core-level binding energy in X-ray photoemission", "of": {"line": "W 4f7/2"}, "method": {"name": "HSE06 without the valence electrons' spin–orbit coupling, with a core electron lifted to the Fermi level on one atom in a supercell of 32 atoms, and the valence electrons relaxed (ΔSCF)", "program": "dft", "known_error": "In our tests without moments, this calculation in HSE06 put 15 measured lines of elements past Ti too low by 0.4 to 2.8 eV, so only differences between one element's crystals should be set against measurements."}, "notes": ["The energies are the calculation's own, with no measured line to set their scale. In the supercell, the DFT code's search for a lower state of the electrons was off. Satellites, vibrations and surfaces are left out."], "values": {"binding_energy_from_the_fermi_level_eV": 30.39, "counted_from": "the Fermi level"}, "structure": {"origin_choice": 2, "cell": {"a": 6.449}, "sites": [["Ta", "8a", 0.125, 0.125, 0.125], ["W", "8b", 0.375, 0.375, 0.375]], "relaxed_in": "r²SCAN", "starting_structure": "an ordered model of a disordered alloy, made by putting other elements into a structure from the Materials Project or the Crystallography Open Database and relaxing it with the learned potential PET-OMat"}, "ground_state": {"method": "r²SCAN", "program": "dft", "energy_above_hull_meV_per_atom": 39, "magnetic_order": "none"}, "notes_on_the_results": {"notes": ["The same calculation in plain r²SCAN gives 31.09 eV. Part of that difference is the core's own, and alike in all of the element's crystals.", "The remaining notes are on the crystal's structure and ground state.", "The crystal lies 39 meV per atom above another structure of this formula, one from OQMD in space group Imma."]}, "run_times": {"this_property": ["HSE06 single point (4 atoms, 8×8×8 k-mesh): 20 s on 16 vCPUs (Intel Xeon).", "HSE06 ΔSCF core-level binding energy from a ground state and a spin-polarised core-hole run (32 atoms, 4×4×4 k-mesh): 49 min on 16 vCPUs (AMD EPYC).", "r²SCAN single point (4 atoms, 8×8×8 k-mesh): 6 s on 4 vCPUs (AMD EPYC).", "r²SCAN ΔSCF core-level binding energy from a ground state and a spin-polarised core-hole run (32 atoms, 4×4×4 k-mesh): 48 s on 16 vCPUs (AMD EPYC).", "Together these used 13 vCPU-hours."]}}